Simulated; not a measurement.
{"material": "amorphous Si₅₇Ca₄₃ oxide", "family": "silicate glasses and oxynitrides", "design": {"base": "Si", "second": "Ca", "second_percent": 43, "third": null, "third_percent": 0, "fourth": null, "fourth_percent": 0, "nitrogen": 0}, "nominal_atomic_percent": {"Ca": 16.73, "O": 61.09, "Si": 22.18}, "method": "One cell of this glass, which learned potentials quenched from the melt and DFT then relaxed. One cell's values scatter about the glass's. Springs kept the hot anions from pairing. So fast a quench leaves more disorder than a real glass has, and the composition may really crystallise or unmix. VASP then calculated the cells in r²SCAN+rVV10 at one k-point, without spin. A cell counts as relaxed if no force is over 0.15 eV/Å. A learned potential proposes how the ions follow a strain or a field, and directions in which it slides are pinned. That can leave one cell's modulus a fifth too high. The moduli are Voigt's averages, an upper bound. Neighbours are counted within 1.32 times the cation's usual distance to its three nearest anions, and their means are over the cations. The mean bond length averages each kind of bond's median. The formation energy is from the elements' crystals and molecules, whose runs had their own cutoff and k-meshes, with no correction. The electrons' responses are plain r²SCAN's. The spectrum is of independent electrons on a finer mesh, with the empty bands raised by HSE06's shift. Tauc's line is fitted where α is 30,000 to 200,000 per cm, and no gap is given where it ends well below the cells' lowest transitions. The index is at 633 nm, from ε∞ in a finite field, with that spectrum's dispersion.", "check_against_measurements": {"summary": "Against measurements on dense films and bulk glasses of oxides and oxynitrides, this method's mean error, and its root-mean-square error in a change, were: density 1% low and 5% (45 cases); Young's modulus 18% low and 21% (29 cases); index 1% high and 3% (34 cases); dielectric constant κ 3% low and 37% (76 cases); Tauc gap 13% low and 23% (31 cases, and 1 with no value). Over amorphous materials of all sorts, they were 1% high and 2% for 50 bond lengths, and 1% high and 13% for 53 coordination numbers. No formation energy or thermal conductivity was compared.", "properties": {"density": {"bar": "met", "least_change_taken_as_resolved": "12%"}, "Young's modulus": {"bar": "missed, with an error in a change of 21% (23% among films), against a bar of 11% and 64% for predicting no change", "least_change_taken_as_resolved": "26%"}, "refractive index": {"bar": "missed, with an error in a change of 4.1% among films, against a bar of 3.5% and 19% for predicting no change", "least_change_taken_as_resolved": "7%"}, "dielectric constant κ": {"bar": "missed, with an error in a change of 37% (45% among films), against a bar of 15% and 90% for predicting no change", "least_change_taken_as_resolved": "57%"}, "Tauc gap": {"bar": "missed, with an error in a change of 23%, against a bar of 9% and 39% for predicting no change", "least_change_taken_as_resolved": "26%"}, "mean bond length": {"bar": "missed, with an error in a change of 2.7% among films, against a bar of 2% and 22% for predicting no change", "least_change_taken_as_resolved": "4%"}, "mean coordination number": {"bar": "missed, with an error in a change of 13% (15% among films), against a bar of 10% and 69% for predicting no change", "least_change_taken_as_resolved": "17%"}}}, "atoms_in_the_cell": {"Ca": 17, "O": 61, "Si": 22}, "density_g_per_cm3": 2.659, "youngs_modulus_gpa": 52.92, "mean_coordination": 4.923, "mean_bond_length_angstrom": 2.047, "formation_energy_ev_per_atom": -3.167, "bulk_modulus_gpa": 46.844, "shear_modulus_gpa": 20.172, "failures": [], "structure_from_the_learned_potential": {"cubic_cell_side_angstrom": 11.32, "positions_angstrom": {"Ca": [[4.623, 9.742, 7.001], [9.58, 9.629, 7.448], [10.033, 5.648, 6.41], [7.783, 8.097, 3.625], [0.289, 9.444, 10.835], [3.036, 7.281, 9.201], [7.411, 5.011, 2.217], [2.018, 1.876, 0.041], [10.768, 10.197, 2.498], [6.956, 10.249, 9.476], [1.8, 4.909, 4.016], [2.9, 1.043, 4.187], [6.624, 2.839, 7.513], [9.033, 0.982, 4.016], [10.608, 6.729, 2.029], [8.712, 4.303, 10.416], [5.951, 7.4, 0.462]], "O": [[3.017, 2.319, 2.079], [9.549, 0.684, 1.906], [4.589, 4.732, 6.764], [7.964, 4.486, 6.596], [4.174, 3.726, 0.196], [5.109, 4.026, 9.141], [10.658, 8.101, 6.236], [0.372, 4.145, 7.586], [7.687, 2.431, 9.364], [1.139, 3.474, 10.048], [4.942, 0.001, 2.742], [6.398, 0.677, 7.304], [5.957, 10.569, 5.156], [2.805, 10.05, 2.571], [1.589, 2.841, 4.707], [3.614, 11.182, 0.269], [5.591, 3.159, 2.319], [0.128, 0.681, 4.083], [6.607, 4.92, 11.269], [9.404, 4.354, 1.404], [10.586, 2.453, 5.904], [3.863, 6.167, 4.744], [2.387, 9.286, 10.036], [9.593, 1.856, 10.852], [10.61, 8.374, 9.082], [10.435, 3.103, 3.537], [6.256, 6.382, 5.706], [5.006, 9.172, 1.159], [9.73, 9.172, 0.748], [0.918, 8.447, 1.621], [10.076, 8.352, 3.655], [8.594, 11.107, 5.856], [0.185, 6.299, 4.603], [6.805, 1.412, 3.858], [8.415, 5.943, 4.369], [2.788, 0.546, 9.3], [0.317, 0.191, 0.308], [4.156, 7.419, 7.112], [3.522, 2.526, 7.746], [3.105, 7.405, 2.69], [1.273, 8.704, 4.226], [9.874, 6.793, 11.013], [3.138, 0.106, 6.612], [0.066, 2.515, 1.206], [8.941, 11.247, 9.081], [4.737, 10.033, 9.278], [6.694, 4.011, 4.372], [0.701, 6.155, 9.443], [3.671, 4.903, 2.538], [8.146, 7.189, 1.533], [7.611, 8.359, 10.533], [4.449, 6.21, 10.522], [10.026, 2.285, 8.39], [2.674, 5.003, 8.478], [0.559, 4.897, 2.167], [7.096, 9.497, 7.296], [4.527, 2.437, 4.742], [7.53, 10.3, 3.109], [1.105, 1.524, 7.573], [9.56, 5.79, 8.654], [5.724, 6.618, 2.734]], "Si": [[2.668, 1.111, 7.743], [5.128, 4.755, 10.641], [7.356, 5.201, 5.316], [10.459, 6.833, 9.449], [4.701, 6.261, 6.158], [4.143, 10.375, 1.631], [3.896, 4.044, 8.047], [1.136, 4.619, 8.999], [10.468, 1.221, 0.741], [7.115, 10.877, 6.419], [3.42, 10.512, 10.051], [4.226, 6.333, 3.141], [10.767, 3.764, 2.042], [6.309, 11.136, 3.636], [5.8, 2.724, 3.902], [11.216, 2.562, 7.389], [8.996, 1.492, 9.376], [8.778, 8.006, 0.249], [4.058, 3.469, 1.803], [0.143, 2.224, 4.514], [2.025, 8.607, 2.761], [11.199, 7.886, 4.752]]}}, "structure_relaxed_by_dft": {"cubic_cell_side_angstrom": 11.242, "positions_angstrom": {"Ca": [[4.626, 9.761, 6.868], [9.71, 9.637, 7.398], [9.961, 5.61, 6.386], [7.624, 7.946, 3.746], [0.255, 9.408, 10.874], [3.047, 7.299, 9.113], [7.341, 4.951, 2.184], [1.98, 1.832, 0.051], [10.194, 10.179, 2.574], [6.954, 10.006, 9.294], [1.747, 4.915, 3.946], [2.89, 0.968, 4.186], [6.402, 2.627, 7.367], [9.048, 1.501, 4.182], [10.467, 6.742, 2.14], [8.581, 4.277, 10.283], [5.87, 7.29, 0.465]], "O": [[2.926, 2.293, 2.141], [9.414, 0.981, 2.057], [4.572, 4.696, 6.68], [7.871, 4.316, 6.583], [4.09, 3.639, 0.2], [5.037, 3.964, 9.069], [10.71, 7.969, 6.341], [0.348, 4.154, 7.553], [7.527, 2.367, 9.204], [1.208, 3.429, 9.939], [5.036, 11.156, 2.614], [6.29, 0.41, 7.145], [6.121, 10.278, 4.946], [2.805, 10.029, 2.613], [1.767, 2.892, 4.868], [3.57, 11.128, 0.25], [5.509, 3.073, 2.312], [0.274, 0.785, 4.066], [6.517, 4.845, 11.207], [9.352, 4.375, 1.449], [10.543, 2.507, 5.851], [3.794, 6.175, 4.713], [2.317, 9.244, 9.978], [9.37, 1.892, 10.821], [10.511, 8.364, 9.094], [10.672, 3.29, 3.542], [6.243, 6.27, 5.58], [4.803, 9.008, 1.032], [9.54, 9.161, 0.719], [0.762, 8.521, 1.742], [9.925, 8.326, 3.819], [8.633, 11.157, 5.707], [0.15, 6.266, 4.535], [6.867, 1.288, 3.704], [8.425, 5.807, 4.372], [2.78, 0.547, 9.209], [0.169, 0.239, 0.351], [4.225, 7.411, 7.054], [3.477, 2.513, 7.636], [2.978, 7.378, 2.666], [1.279, 8.678, 4.32], [9.801, 6.748, 10.994], [3.071, 0.095, 6.525], [0.067, 2.603, 1.114], [8.874, 11.156, 9.015], [4.695, 9.917, 9.168], [6.776, 3.838, 4.286], [0.689, 6.138, 9.416], [3.638, 4.88, 2.517], [8.061, 7.124, 1.582], [7.502, 8.178, 10.442], [4.362, 6.131, 10.456], [9.924, 2.296, 8.369], [2.646, 5.032, 8.361], [0.642, 5.028, 2.0], [7.347, 9.299, 7.105], [4.659, 2.223, 4.814], [7.607, 10.053, 2.849], [1.044, 1.491, 7.535], [9.472, 5.77, 8.621], [5.652, 6.608, 2.734]], "Si": [[2.618, 1.109, 7.664], [5.037, 4.675, 10.567], [7.336, 5.051, 5.281], [10.374, 6.812, 9.428], [4.693, 6.228, 6.089], [4.094, 10.276, 1.583], [3.846, 4.034, 7.956], [1.143, 4.625, 8.949], [10.309, 1.33, 0.789], [7.202, 10.674, 6.246], [3.394, 10.432, 9.963], [4.136, 6.337, 3.106], [10.793, 3.869, 1.974], [6.443, 10.934, 3.435], [5.826, 2.569, 3.846], [11.115, 2.577, 7.374], [8.861, 1.48, 9.316], [8.664, 7.919, 0.271], [3.982, 3.424, 1.814], [0.336, 2.304, 4.537], [1.938, 8.632, 2.813], [11.139, 7.848, 4.809]]}}, "run_times": ["melt and quench on the learned potential PET-MAD-S 1.6 (with VASP's single points, to correct its pressure), 6 runs (98 to 100 atoms): 4,605 to 5,032 s each on 4 vCPUs (AMD EPYC).", "r²SCAN+rVV10 relaxation in VASP, 6 runs (98 to 100 atoms): 314 to 1,142 s each on 16 vCPUs (AMD EPYC, Intel Xeon).", "r²SCAN response to a field in VASP, 4 runs (98 to 100 atoms): 1,218 to 1,735 s each on 16 vCPUs (AMD EPYC).", "r²SCAN response to a field in VASP (again, by damped steps, as the Born charges had missed their sum rule) (100 atoms): 3,008 s on 16 vCPUs (AMD EPYC).", "r²SCAN+rVV10 force constants in VASP, 4 runs (98 to 100 atoms): 497 to 695 s each on 16 vCPUs (AMD EPYC).", "r²SCAN+rVV10 elastic constants in VASP, 6 runs (98 to 100 atoms): 718 to 1,136 s each on 16 vCPUs (AMD EPYC, Intel Xeon).", "HSE06 levels in VASP, 4 runs (98 to 100 atoms): 160 to 271 s each on 16 vCPUs (AMD EPYC, Intel Xeon).", "r²SCAN optical spectrum in VASP, 4 runs (98 to 100 atoms): 500 to 655 s each on 16 vCPUs (AMD EPYC)."]}